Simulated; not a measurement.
{"formula": "AcCl3", "space_group": "P6_3/m", "property": "electric field gradients and quadrupole couplings", "method": {"name": "r²SCAN+rVV10", "program": "dft", "known_error": "In our tests on 74 crystals, 83 quadrupole couplings of various elements lay typically 10% from the measured ones, and within 25% four times in five, though small ones can be far off."}, "notes": ["The gradients are for atoms at rest. Vzz is the tensor's principal value of largest size. A coupling is the size of eQVzz/h, for the isotope's tabulated quadrupole moment Q (Stone, IAEA, INDC(NDS)-0833, 2021).", "We haven't compared a gradient at Ac with measurement, so the known error doesn't cover it.", "The values leave out spin–orbit coupling.", "The remaining notes are on the crystal's structure and ground state.", "The gap of a halide in r²SCAN+rVV10 is typically 25 to 35% too narrow, by our tests."], "caution": "The crystal's structure or ground state is in some doubt; see the notes after the results.", "structure": {"cell": {"a": 7.615, "c": 4.553}, "sites": [["Ac", "2c", "1/3", "2/3", 0.25], ["Cl", "6h", 0.3861, 0.0867, 0.25]], "relaxed_in": "r²SCAN+rVV10", "starting_structure": "a measured one from the Crystallography Open Database"}, "values": {"sites": {"Ac": {"Vzz_1e21_V_per_m2": -6.07, "asymmetry": 0.0}, "Cl": {"Vzz_1e21_V_per_m2": -3.38, "asymmetry": 0.44, "Vzz_axis": "at right angles to c", "isotope": "35Cl", "quadrupole_coupling_size_MHz": 6.67, "highest_NQR_line_MHz": 3.44}}}, "ground_state": {"method": "r²SCAN+rVV10", "program": "dft", "energy_above_hull_meV_per_atom": 0, "magnetic_order": "none"}, "notes_on_the_results": {"notes": ["By Löwdin's projections, Cl's p orbital along the axis of Vzz holds 1.83 electrons, and the two across it 1.77 each on average. These counts move charge from anions to cations, so they compare only between sites with like neighbours, and to about 0.03 electron. In our tests an imbalance of under 0.2 electron followed the gradient poorly.", "The remaining notes are on the crystal's structure and ground state.", "Learned potentials relaxed some other structures of this formula and put them higher, and DFT didn't calculate them, so one may still be lower."]}, "run_times": {"this_property": ["r²SCAN+rVV10 single point with electric field gradients (8 atoms, 200 k-points): 14 s on 4 vCPUs (AMD EPYC).", "r²SCAN+rVV10 single point (8 atoms, 200 k-points): 13 s on 4 vCPUs (AMD EPYC).", "Together these used 1.8 vCPU-minutes."]}}